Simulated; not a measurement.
{"formula": "LiYbPd2Sn4", "space_group": "Amm2", "property": "plasma frequency and Fermi velocity", "method": {"name": "r²SCAN", "program": "The DFT code and BoltzTraP2 26.3.1", "known_error": "In our tests on 28 metals, its plasma frequencies missed the measured ones by 13% in the median and were mostly too high, most of all in the magnets Fe and FeSn, at 1.7 and 2.6 times the measured."}, "notes": ["BoltzTraP2 interpolated the bands from 505 irreducible k-points. The sums over the Fermi surface are at 300 K, without spin–orbit coupling. The plasma frequency is Drude's, unscreened. All electrons are taken to have one mean free path λ, which isn't calculated. Correlations that make electrons heavier are left out.", "The remaining notes are on the crystal's structure and ground state.", "r²SCAN binds trivalent Yb too weakly, by about 0.6 eV for each Yb atom beyond its usual error, and divalent YbCl₂ by 0.4, in our tests against measurement. It also puts Yb's filled 4f levels too high, which narrows the gap of a compound of divalent Yb or closes it. r²SCAN puts grey tin, the reference for Sn, about 0.1 eV per atom too far below white tin, the metal (against the real difference in Mehl et al., arXiv:2010.07168). So a metal's formation energy can be about 0.1 eV too high for each Sn atom, as our fit to measured intermetallics also finds, with a wide scatter. That changes its energy above the hull only where elemental Sn is a competing phase."], "caution": "The crystal's structure or ground state is in some doubt; see the notes after the results.", "structure": {"cell": {"a": 7.35, "b": 4.397, "c": 10.814}, "sites": [["Li", "2a", 0, 0, 0], ["Yb", "2b", 0.5, 0, 0.1321], ["Pd", "2a", 0, 0, 0.2627], ["Pd", "2b", 0.5, 0, 0.8565], ["Sn", "4c", 0.2034, 0, 0.7018], ["Sn", "4c", 0.289, 0, 0.4249]], "relaxed_in": "r²SCAN", "starting_structure": "a calculated one from the Open Quantum Materials Database"}, "values": {"plasma_frequency_eV": 4.28, "rms_fermi_velocity_1e5_m_per_s": 6.02, "resistivity_times_mean_free_path_1e-16_ohm_m2": 16.8, "lowest_plasma_frequency_eV": 4.1, "highest_plasma_frequency_eV": 4.43, "resistivity_times_mean_free_path_along_best_axis_1e-16_ohm_m2": 16.0, "resistivity_times_mean_free_path_along_worst_axis_1e-16_ohm_m2": 18.5}, "ground_state": {"method": "r²SCAN", "program": "dft", "energy_above_hull_meV_per_atom": 21, "magnetic_order": "none"}, "notes_on_the_results": {"notes": ["The plasma frequency is 4.43 eV along b, 4.31 along a and 4.10 along c, with a root mean square of 4.28. On their own k-mesh, these sums have 0.42 states per eV and atom at the Fermi level.", "The resistivity times λ is 16.0 × 10⁻¹⁶ Ω m² along a, 16.2 along b and 18.5 along c, with a harmonic mean of 16.8.", "The remaining notes are on the crystal's structure and ground state.", "Spin–orbit coupling takes the ground state's density of states at the Fermi level from 0.43 to 0.82 per eV per atom. So large a change may come from a sharp peak, and is then unreliable."]}, "run_times": {"this_property": ["r²SCAN single point with band energies (8 atoms, 300 k-points, bands at 90 k-points): 22 s on 4 vCPUs (AMD EPYC).", "r²SCAN single point with band energies, 4 runs (8 atoms, 300 k-points): from 10 s (bands at 228 k-points) to 13 s (bands at 505 k-points) on 16 vCPUs (AMD EPYC), summing to 48 s.", "BoltzTraP2, band interpolation and Boltzmann transport, 3 runs (8 atoms, 11 bands): from 15 s (90 irreducible k-points) to 19 s (505 irreducible k-points) on 4 vCPUs (AMD EPYC), summing to 53 s.", "Together these used 18 vCPU-minutes."]}}